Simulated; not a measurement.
{"formula": "PuH3", "space_group": "P6_3/mmc", "property": "effective masses", "method": {"name": "r²SCAN without spin–orbit coupling or phonons, as the bare bands' conductivity masses, averaged over each edge's carriers at 300 K", "program": "The DFT code and BoltzTraP2 26.3.1", "known_error": "We have no test on magnets or on f bands, whose masses depend strongly on the functional."}, "notes": ["A carrier's mass is the harmonic mean over directions.", "The distance to the next band is the least at one k-point, among the states within 0.1 eV of the edge.", "The moments are held in their order, which a real crystal may have lost at 300 K. Another order, even of nearly the same energy, can halve or double a heavy mass.", "In reality an actinide's 5f bands are much changed by spin–orbit coupling and by correlation, which are left out, so the figures for any edge that is made of them are only a rough guide.", "The remaining notes are on the crystal's structure and ground state.", "A partly filled 5f shell has several states in r²SCAN, and a calculation can end in one that is up to 0.1 eV per atom above the lowest, with another gap and another ranking of the magnetic orders.", "r²SCAN puts the filled 5f levels of plutonium too high and the empty ones too low, so the real gap may be much wider than r²SCAN's.", "With spin–orbit coupling a gap in r²SCAN is usually too narrow, so it needn't be nearer the real one than the gap without.", "r²SCAN can choose the wrong magnetic order, or give one to a crystal that really has none."], "caution": "Some of these results are doubtful; see the notes after them.", "structure": {"cell": {"a": 3.752, "c": 6.714}, "sites": [["Pu", "2c", "1/3", "2/3", 0.25], ["H", "2b", 0, 0, 0.25], ["H", "4f", "1/3", "2/3", 0.5922]], "relaxed_in": "r²SCAN", "starting_structure": "a calculated one from the Materials Project"}, "values": {"electron_mass_mₑ": 0.42, "electron_masses_by_direction_mₑ": {"in the ab plane": 0.34, "along c": 0.76}, "electron_density_of_states_mass_mₑ": 0.64, "effective_density_of_conduction_states_at_300_K_per_cm3": 1.3e+19, "conduction_bottom_at": "K", "distance_to_the_next_conduction_band_of_its_spin_eV": 0.44, "hole_mass_mₑ": 1.4, "hole_masses_by_direction_mₑ": {"in the ab plane": 0.99, "along c": 8.1}, "hole_density_of_states_mass_mₑ": 2.0, "effective_density_of_valence_states_at_300_K_per_cm3": 7.2e+19, "valence_top_at": "K", "distance_to_the_next_valence_band_of_its_spin_eV": 0.46}, "ground_state": {"method": "r²SCAN", "program": "dft", "energy_above_hull_meV_per_atom": 0, "magnetic_order": "antiferromagnetic"}, "notes_on_the_results": {"notes": ["Spin–orbit coupling, which is left out, takes much of r²SCAN's gap, so the real masses may be far from these, and even several times lighter.", "The gap of these bands, 0.17 eV, is well under HSE06's, 1.08, so their edges may be other states than the real ones, or have other shapes.", "The remaining notes are on the crystal's structure and ground state.", "The ground state's moments on plutonium are the spins alone, without the orbital moments that spin–orbit coupling brings. The real moments on plutonium, and their order, may be quite different, or they may vanish."]}, "run_times": {"this_property": ["r²SCAN single point with band energies, 4 runs (8 atoms, 600 k-points, spin-polarised): from 17 s (bands at 14 k-points) to 31 s (bands at 64 k-points) on 4 vCPUs (AMD EPYC), summing to 97 s.", "r²SCAN single point with band energies, 2 runs (8 atoms, 600 k-points, bands at 320 k-points, spin-polarised): 15 to 16 s each on 16 vCPUs (AMD EPYC).", "BoltzTraP2, band interpolation and Boltzmann transport (8 atoms, 4 bands, 182 irreducible k-points): 21 s on 4 vCPUs (AMD EPYC).", "Together these used 16 vCPU-minutes."]}}